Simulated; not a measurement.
{"formula": "ThH2Cl2", "space_group": "R-3m", "property": "band gap", "method": {"name": "HSE06, without phonons or spin–orbit coupling, but for the values that name the coupling", "program": "dft", "known_error": "In our tests on 150 semiconductors to which it gave 1 to 4 eV, HSE06 missed the measured gap by 0.3 eV on average, and was up to about 1 eV too narrow in ionic ones."}, "notes": ["The change that spin–orbit coupling makes to the gap is from HSE06 made self-consistent with it.", "In our tests on 16 gaps under 4 eV, HSE06 with the coupling was 0.2 eV narrower than measured on average, and it can be 1 eV narrower in an ionic crystal.", "Coordinates of k are in the reciprocal axes of the conventional cell."], "structure": {"cell": {"a": 3.799, "c": 22.955}, "sites": [["Th", "3a", 0, 0, 0], ["H", "6c", 0, 0, 0.3122], ["Cl", "6c", 0, 0, 0.4223]], "relaxed_in": "r²SCAN+rVV10", "starting_structure": "a calculated one from the Alexandria database"}, "values": {"band_gap_eV": 3.84, "gap_type": "indirect", "valence_top_at": "zone-boundary point k = (0, 0.5, 1)", "conduction_bottom_at": "zone-boundary point k = (0, 0, 1.5)", "least_direct_gap_eV": 4.24, "least_direct_gap_at": "zone-boundary point k = (0, 0, 1.5)", "band_gap_with_spin_orbit_eV": 3.67, "least_direct_gap_with_spin_orbit_eV": 4.09}, "ground_state": {"method": "r²SCAN+rVV10", "program": "dft", "energy_above_hull_meV_per_atom": 19, "band_gap_eV": 3.37, "band_gap_with_spin_orbit_eV": 3.18, "magnetic_order": "none"}, "run_times": {"this_property": ["HSE06 single point with band energies, 2 runs (5 atoms): 5 s (49 k-points, bands at 2 k-points) and 6 s (50 k-points, bands at 5 k-points) on 16 vCPUs (Intel Xeon).", "HSE06+SOC single point with band energies (5 atoms, 49 k-points, bands at 2 k-points): 30 s on 16 vCPUs (Intel Xeon).", "Together these used 11 vCPU-minutes."]}}